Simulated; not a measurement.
{"formula": "MgPtIrO6", "space_group": "P-31c", "property": "altermagnetism and spin splitting", "method": {"name": "r²SCAN", "program": "dft", "known_error": "Its classing of a given order agreed with a second analysis for all 137 antiferromagnets in our tests, so it is as sure as the calculated order and structure."}, "notes": ["These values belong to the calculated collinear order, which may well not be the real one, and another order would have others.", "The values leave out spin–orbit coupling.", "The remaining notes are on the crystal's structure and ground state.", "The ground state's band edges weren't searched for again with spin–orbit coupling, so its gap with that may be too wide. The ground state's two gaps alone don't show whether spin–orbit coupling has inverted the bands.", "With spin–orbit coupling a gap in r²SCAN is usually too narrow, unless the bands are inverted, so it needn't be nearer the real one than the gap without.", "The magnetic orders were compared without spin–orbit coupling, which is strong on Ir, and can change which is lowest.", "r²SCAN can choose the wrong magnetic order, or give one to a crystal that really has none."], "caution": "The crystal's structure or ground state is in some doubt; see the notes after the results.", "structure": {"cell": {"a": 5.107, "c": 8.853}, "sites": [["Mg", "2b", 0, 0, 0], ["Pt", "2c", "1/3", "2/3", 0.25], ["Ir", "2d", "2/3", "1/3", 0.25], ["O", "12i", 0.009, 0.3536, 0.6313]], "relaxed_in": "r²SCAN", "starting_structure": "a calculated one from the Alexandria database"}, "values": {"is_altermagnet": false, "largest_spin_moment_within_a_sphere_μB": 0.99}, "ground_state": {"method": "r²SCAN", "program": "dft", "energy_above_hull_meV_per_atom": 75, "magnetic_order": "antiferromagnetic", "kind_of_order_is_decided_in_this_method": false}, "notes_on_the_results": {"notes": ["In the calculated order, spins are opposed in 2/3 of the Ir–Ir pairs at 5.11 Å and in 2/3 at 5.32 Å. The real crystal's pattern can be another.", "It isn't an altermagnet, since a translation takes one spin's atoms to the other's, which makes the two spins' bands the same at every k-point. None of the orders that were searched is one.", "The remaining notes are on the crystal's structure and ground state.", "The magnetic order is undecided, since the states that were compared may fill their orbitals differently.", "In its magnetic order, a distortion strains the crystal by up to 0.3%, which is averaged out in the structure that is given.", "Without a U, the gap in r²SCAN of a compound with moments on an open d shell can be several times too narrow."]}}